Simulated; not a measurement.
{"formula": "K2Er4Cu4S9", "space_group": "C2/m", "property": "relaxed structure and formation energy", "method": {"name": "r²SCAN", "program": "our DFT code", "known_error": "On compounds of trivalent lanthanides with 4f in the core in our tests, it missed measured volumes by 1.5% and five formation enthalpies by 0.1 eV per atom on average. Its competing phases and elements may have used any of our builds. Put on one zero, their energies agreed within 0.13 meV per atom in nine of ten, but about one magnetic run in fifty ended in another state."}, "notes": ["A learned potential took the relaxation's first steps, and DFT finished it. No distortion of lower symmetry was looked for, except any that an order of spins or orbitals brings, so the crystal may be unstable against one.", "The hull is built from a list of measured and predicted phases of these elements, in the same method. Most of those were relaxed by a learned potential and then loosely by DFT, which in a few left the potential's cell as it was.", "A label such as Er1 counts that element's sites, in the structure's order.", "The formation energy is relative to bcc K, hcp Er (taken without spin, though weak 5d moments would lower that metal by about 20 meV per atom in r²SCAN with 4f frozen), fcc Cu and orthorhombic S₈.", "Our list of phases has no other structure of this formula, so none was compared.", "Er is calculated as trivalent, with its 4f electrons held in the core, so their moment and levels are left out. Its PAW file is pslibrary's, regenerated with an added f projector that was set by agreement with VASP.", "Holding 4f in the core leaves false steps in formation energy from one lanthanide to the next. The energy above the hull mostly cancels these steps. A frozen 4f shell overstates the lanthanides' contraction. In our r²SCAN tests against measured cells, insulators' volumes were typically 2% too large with Pr or Nd and 1 to 2% too small with Dy to Tm, against 0.5% too large with Y, La or Lu.", "r²SCAN puts Cu's and Ag's filled d levels too high, so such a compound's gap is typically 0.6 to 1.1 eV too narrow, and can close."], "values": {"formation_energy_eV_per_atom": -1.663, "energy_above_hull_meV_per_atom": 0, "band_gap_eV": 1.11, "gap_is_direct": false, "least_direct_gap_eV": 1.26, "density_g_per_cm3": 5.43, "volume_Å3_per_atom": 20.75, "magnetic_order_without_4f_moments": "none", "dimensions_of_bonding": 3, "is_polar": false, "nearest_neighbours_Å": {"Cu–S": 2.32, "Er–S": 2.65, "K–S": 3.14}, "neighbours": {"K": "8 S at 3.14 to 3.78 Å and 3 Cu (2 at 3.62 and 1 at 3.76 Å) [1 more S at 4.32 Å]", "Er1": "6 S at 2.65 to 2.76 Å and 5 Cu (1 at 3.19, 2 at 3.20 and 2 at 3.26 Å) [ErS₆ octahedron, angles 86 to 94°]", "Er2": "6 S at 2.65 to 2.79 Å and 2 Cu at 3.26 Å [ErS₆ octahedron, angles 84 to 96°]", "Cu1": "4 S (3 at 2.33 and 1 at 2.45 Å) and 4 Er (2 at 3.20 and 2 at 3.26 Å) [CuS₄ tetrahedron, angles 107 to 114°]", "Cu2": "4 S (2 at 2.32, 1 at 2.36 and 1 at 2.48 Å), 1 Cu at 2.56 Å and 3 Er (1 at 3.19 and 2 at 3.26 Å) [CuS₄ tetrahedron, angles 106 to 116°]", "S1": "4 Er at 2.79 Å and 2 K at 3.78 Å", "S2": "2 Cu at 2.32 Å (115° apart), 3 Er (1 at 2.69 and 2 at 2.76 Å) and 1 K at 3.14 Å", "S3": "1 Cu at 2.33 Å, 3 Er (2 at 2.70 and 1 at 2.74 Å) and 2 K at 3.19 Å", "S4": "2 Cu at 2.33 Å (114° apart), 2 Er at 2.65 Å and 2 K at 3.17 Å", "S5": "3 Cu (1 at 2.36, 1 at 2.45 and 1 at 2.48 Å), 2 Er at 2.68 Å and 2 K at 3.43 Å"}, "shortest_distances_of_other_pairs_Å": {"K–K": 3.91, "Er–Er": 3.91}, "lowest_mixture_of_other_formulas": [{"formula": "KEr2CuS4", "space_group": "Cmcm", "share_of_atoms": 0.842, "formation_energy_eV_per_atom": -1.932, "structure_is_by_analogy": true}, {"formula": "Cu3S2", "space_group": "P-42_1m", "share_of_atoms": 0.132, "formation_energy_eV_per_atom": -0.267, "structure_is_by_analogy": true}, {"formula": "Cu", "share_of_atoms": 0.026}], "energy_above_that_mixture_meV_per_atom": -1}, "structure": {"cell": {"a": 13.617, "b": 3.907, "c": 15.732, "beta": 109.61}, "sites": [["K", "4i", 0.0288, 0, 0.7692], ["Er", "4i", 0.2339, 0, 0.6048], ["Er", "4i", 0.3454, 0, 0.9457], ["Cu", "4i", 0.2465, 0, 0.2289], ["Cu", "4i", 0.4313, 0, 0.5393], ["S", "2a", 0, 0, 0], ["S", "4i", 0.1381, 0, 0.425], ["S", "4i", 0.2992, 0, 0.1025], ["S", "4i", 0.3492, 0, 0.7784], ["S", "4i", 0.3899, 0, 0.3733]], "relaxed_in": "r²SCAN", "before_relaxation": {"source": "a calculated one from the Open Quantum Materials Database", "space_group": "C2/m", "cell": {"a": 13.685, "b": 3.92, "c": 15.79, "beta": 109.76}, "sites": [["K", "4i", 0.0285, 0, 0.7696], ["Er", "4i", 0.2331, 0, 0.6046], ["Er", "4i", 0.3453, 0, 0.9454], ["Cu", "4i", 0.2458, 0, 0.2285], ["Cu", "4i", 0.4306, 0, 0.5397], ["S", "2a", 0, 0, 0], ["S", "4i", 0.1383, 0, 0.4243], ["S", "4i", 0.2994, 0, 0.1025], ["S", "4i", 0.3499, 0, 0.7786], ["S", "4i", 0.3903, 0, 0.3734]]}}, "notes_on_the_results": {"notes": ["Through its 6 S, Er1 shares edges with 4 Er and 5 Cu, and corners with 1 Er (Er–S–Er 145°) and 4 Cu. Through its 6 S, Er2 shares edges with 5 Er and 2 Cu, and corners with 3 Er (Er–S–Er 145 to 180°) and 1 Cu. Through its 4 S, Cu1 shares edges with 4 Er, and corners with 1 Er and 4 Cu (Cu–S–Cu 114 to 152°). Through its 4 S, Cu2 shares edges with 3 Er and 1 Cu, and corners with 4 Er and 4 Cu (Cu–S–Cu 115 to 152°). That count leaves out K.", "The relaxed crystal is itself among the listed phases, one built by analogy with a form of K₂Ho₄Cu₄S₉.", "No moments survive from a start with parallel spins.", "The band gap is indirect, from Γ to the zone-boundary point k = (1, 0, 0). The least direct gap lies at the zone-boundary point k = (1, 0, 0). Here k is in the reciprocal axes of the conventional cell."]}, "run_times": {"relaxation_and_ground_state": ["The learned potential PET-OMat, first guess at the structure, which DFT may not use (19 atoms): 7 s on 4 vCPUs (Intel Xeon).", "Our DFT code, r²SCAN single point, 2 runs (19 atoms): 14 s (120 k-points) and 18 s (36 k-points, spin-polarised) on 16 vCPUs (Intel Xeon).", "Our DFT code, r²SCAN relaxation (19 atoms, 36 k-points, 5 steps): 10 s on 16 vCPUs (Intel Xeon).", "Our DFT code, r²SCAN single point with band energies (19 atoms, 36 k-points, bands at 62 k-points): 26 s on 16 vCPUs (Intel Xeon).", "Our DFT code, r²SCAN single point with band energies (19 atoms, 36 k-points, bands at 16 k-points): 16 s on 4 vCPUs (Intel Xeon).", "Together these used 20 vCPU-minutes."]}}